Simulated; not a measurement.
{"formula": "K2NaFeCl6", "space_group": "Fm-3m", "property": "refractive index and optical absorption", "method": {"name": "r²SCAN+U+rVV10 by independent particles, moved to HSE06's gap, without excitons, local fields, phonons or spin–orbit coupling", "program": "dft", "known_error": "We have no test on magnets, and in our tests on 54 other crystals with direct gaps over 1.2 eV, it missed the refractive index measured below the gap by 3% on average."}, "notes": ["In a magnet one shift for all transitions is crude, and those within an ion's own shell, which colour many such crystals, are missing. Its magnetic order, with its orbitals, has less symmetry than the given structure, and so adds to any difference between polarisations. Domains, or warmth, would average that part out.", "The onsets share the error of HSE06's gap. In our tests on 44 magnetic insulators of 3d metals, HSE06 missed the measured gap, mostly an edge of absorption, by 0.7 eV on average, and was usually too wide.", "The remaining notes are on the crystal's structure and ground state.", "In our tests on five chlorides and bromides, the gap in r²SCAN with a U was up to 1.5 eV too narrow.", "r²SCAN+U+rVV10 can choose the wrong magnetic order, or give one to a crystal that really has none."], "caution": "Some of these results are doubtful; see the notes after them.", "values": {"refractive_index_at_long_wavelengths": 1.76, "electronic_permittivity": 3.1, "refractive_index_at_589_nm": 1.83, "abbe_number": 13, "onset_of_direct_absorption_at_1_per_μm_eV": 3.27, "onset_above_band_gap_eV": 0.22, "onset_of_direct_absorption_at_10_per_μm_eV": 3.57, "direct_absorption_at_589_nm_per_μm": 0, "efficiency_of_an_ideal_solar_cell_0.5_μm_thick_by_direct_absorption_percent": 2.3}, "structure": {"cell": {"a": 10.039}, "sites": [["K", "8c", 0.25, 0.25, 0.25], ["Na", "4a", 0, 0, 0], ["Fe", "4b", 0.5, 0.5, 0.5], ["Cl", "24e", 0.2633, 0, 0]], "relaxed_in": "r²SCAN+U+rVV10 (U = 2.5 eV on Fe)", "starting_structure": "a calculated one from the Open Quantum Materials Database"}, "ground_state": {"method": "r²SCAN+U+rVV10", "program": "dft", "energy_above_hull_meV_per_atom": 7, "magnetic_order": "antiferromagnetic"}, "notes_on_the_results": {"notes": ["Every transition is moved up by 0.77 eV, which makes the least direct gap 3.05 eV, as in HSE06. That is also its band gap.", "The transition across r²SCAN+U+rVV10's least direct gap is forbidden or nearly so: its Kane energy 2|p|²/m is under 0.01 eV. The first transition at that point whose mean Kane energy is 1 eV or more lies 2.66 eV higher.", "The polarisations' onsets lie close together: their spread, from where one reaches 1 per μm to where all do, is 0.02 eV.", "Up to 10 eV, the mean ε₂, smoothed by 0.1 eV, has peaks of 4.0 at 4.0 eV and 2.5 at 5.8 eV.", "Sunlight (AM1.5G) offers 1.6 mA/cm² above the band gap of 3.05 eV, of which a film 500 nm thick on a mirror, with no reflection at its front, absorbs 0.9. With only the radiative loss of a perfect absorber with that gap, a film's efficiency would be 2.3%.", "The order of its spins splits polarisations that the given structure makes alike, so the spread of the onsets is unsure, and the birefringence may owe something to that order."]}, "run_times": {"this_property": ["HSE06 single point with band energies (20 atoms, 18 k-points, bands at 5 k-points, spin-polarised): 36 s on 16 vCPUs (Intel Xeon).", "r²SCAN+U+rVV10 single point with independent-particle optics (20 atoms, 108 k-points, 187 bands, k·p interpolation between the k-points, spin-polarised): 41 s on 16 vCPUs (AMD EPYC).", "r²SCAN+U+rVV10 single point with independent-particle optics (20 atoms, 108 k-points, 1 k-point for the optics, 45 empty bands, spin-polarised): 19 s on 16 vCPUs (AMD EPYC).", "Together these used 26 vCPU-minutes."]}}